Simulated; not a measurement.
{"formula": "CsK3ZnBi2", "space_group": "P6_3/mmc", "property": "spin–orbit splittings at the band edges", "method": {"name": "r²SCAN with spin–orbit coupling", "program": "dft", "known_error": "In our tests on 11 semiconductors with no atom heavier than tellurium, r²SCAN's split-off energies were typically 5% under the measured ones (in Carrier and Wei, arXiv:cond-mat/0403409), while its gaps are usually too narrow, and its spin splittings have had only one test against measurement (Sakano et al., arXiv:1205.3005)."}, "notes": ["The bands, and so the gap, were made self-consistent with spin–orbit coupling, with no atom moved.", "The crystal has an inversion, which with time reversal keeps every level twofold, so no band's spins are split.", "The remaining notes are on the crystal's structure and ground state.", "The ground state's two gaps alone don't show whether spin–orbit coupling has inverted the bands.", "Without spin–orbit coupling, the gap in r²SCAN+rVV10 of a compound of Pb, Bi or Po can be far wider than the real one, as it is in PbTe and Bi₂Te₃.", "With spin–orbit coupling a gap in r²SCAN+rVV10 is usually too narrow, unless the bands are inverted, so it needn't be nearer the real one than the gap without."], "caution": "Some of these results are doubtful; see the notes after them.", "values": {"r²SCAN_gap_without_the_coupling_eV": 0.98, "r²SCAN_gap_with_the_coupling_eV": 0.6, "valence_top_at": "Γ", "conduction_bottom_at": "Γ", "valence_spin_splitting_meV": 0, "valence_spin_splitting_coefficient_α_eV_Å": 0, "conduction_spin_splitting_meV": 0, "conduction_spin_splitting_coefficient_α_eV_Å": 0}, "structure": {"cell": {"a": 6.214, "c": 17.631}, "sites": [["Cs", "2b", 0, 0, 0.25], ["K", "2a", 0, 0, 0], ["K", "4f", "1/3", "2/3", 0.5978], ["Zn", "2c", "1/3", "2/3", 0.25], ["Bi", "4f", "1/3", "2/3", 0.105]], "relaxed_in": "r²SCAN+rVV10", "starting_structure": "a calculated one, made by putting other elements into a structure from the Materials Project or the Crystallography Open Database and relaxing it with the learned potential PET-OMat"}, "ground_state": {"method": "r²SCAN+rVV10", "program": "dft", "energy_above_hull_meV_per_atom": 0, "magnetic_order": "none"}, "notes_on_the_results": {"notes": ["In so narrow a gap the coupling may have inverted the bands, which this calculation doesn't check.", "Without the coupling, neither edge is a threefold level that lies clear of the other bands, so no split-off energy is given."]}, "run_times": {"this_property": ["r²SCAN single point, 2 runs (14 atoms): 16 s (32 k-points) and 40 s (108 k-points) on 4 vCPUs (Intel Xeon).", "r²SCAN single point with band energies (14 atoms, 50 k-points, bands at 45 k-points): 11 s on 16 vCPUs (AMD EPYC).", "r²SCAN single point with band energies (14 atoms, 50 k-points, bands at 6 k-points): 20 s on 4 vCPUs (Intel Xeon).", "r²SCAN+SOC single point with band energies (14 atoms, 50 k-points, with a search for the band edges over many further k-points): 12 s on 16 vCPUs (AMD EPYC).", "Together these used 11 vCPU-minutes."]}}